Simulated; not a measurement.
{"formula": "LaY2Ag", "space_group": "P4/mmm", "property": "relaxed structure and formation energy", "method": {"name": "r²SCAN", "program": "dft", "known_error": "On alloys and other crystals with few anions or none in our tests, it missed measured formation enthalpies by 0.05 eV per atom and volumes by 1.5% on average. Its competing phases and elements may have used any of our builds. Put on one zero, their energies agreed within 0.13 meV per atom in nine of ten, but about one magnetic run in fifty ended in another state."}, "notes": ["A learned potential took the relaxation's first steps, and DFT finished it. No distortion of lower symmetry was looked for, except any that an order of spins or orbitals brings, so the crystal may be unstable against one.", "The hull is built from a list of measured and predicted phases of these elements, in the same method. Most of those were relaxed by a learned potential and then loosely by DFT, which in a few left the potential's cell as it was.", "In our tests the cohesive energies of 22 transition metals missed by 0.4 eV per atom on average, and a compound carries its elements' errors in proportion.", "The states at the Fermi level are averaged over about 0.1 eV.", "The formation energy is relative to double hcp La, hcp Y (ferromagnetic in r²SCAN, unlike the real metal; the moments lower that metal by about 40 meV per Y atom) and fcc Ag.", "Our list of phases has no other structure of this formula, so none was compared."], "caution": "Some of these results are doubtful; see the notes after them.", "structure": {"cell": {"a": 3.695, "c": 8.669}, "sites": [["La", "1a", 0, 0, 0], ["Y", "2h", 0.5, 0.5, 0.2979], ["Ag", "1b", 0, 0, 0.5]], "relaxed_in": "r²SCAN", "before_relaxation": {"source": "a calculated one from the Alexandria database", "space_group": "P4/mmm", "cell": {"a": 3.666, "c": 8.797}, "sites": [["La", "1a", 0, 0, 0], ["Y", "2h", 0.5, 0.5, 0.2967], ["Ag", "1b", 0, 0, 0.5]]}}, "values": {"formation_energy_eV_per_atom": -0.132, "energy_above_hull_meV_per_atom": 34, "cohesive_energy_eV_per_atom": 3.89, "band_gap_eV": 0.0, "states_at_fermi_level_per_eV_per_atom": 1.21, "unenhanced_sommerfeld_coefficient_mJ_per_K2_per_mol_of_atoms": 2.85, "density_g_per_cm3": 5.96, "volume_Å3_per_atom": 29.59, "magnetic_order": "antiferromagnetic", "kind_of_order_is_decided_in_this_method": true, "net_moment_μB_per_formula_unit": 0.0, "dimensions_of_bonding": 3, "is_polar": false, "nearest_neighbours_Å": {"Y–Ag": 3.15, "La–Y": 3.67}, "neighbours": {"La": "8 Y at 3.67 Å and 4 La at 3.70 Å [cuboctahedron]", "Y": "4 Ag at 3.15 Å, 5 Y (1 at 3.50 and 4 at 3.70 Å) and 4 La at 3.67 Å", "Ag": "8 Y at 3.15 Å [cube]"}, "shortest_distances_of_other_pairs_Å": {"Ag–Ag": 3.7}, "lowest_mixture_of_other_formulas": [{"formula": "Y2Ag", "space_group": "Pnma", "share_of_atoms": 0.75, "formation_energy_eV_per_atom": -0.221, "structure_is_by_analogy": true}, {"formula": "La", "share_of_atoms": 0.25}], "energy_above_that_mixture_meV_per_atom": 34}, "notes_on_the_results": {"notes": ["DFT often gives a metal weak moments that the real one lacks, so this one's may not be real."]}, "run_times": {"relaxation_and_ground_state": ["The learned potential PET-MAD, first guess at the structure, which DFT may not use (4 atoms): 13 s on 4 vCPUs (AMD EPYC).", "r²SCAN single point, 23 runs: from 5 s (4 atoms, 256 k-points, light settings) to 49 s (8 atoms, 128 k-points, spin-polarised, light settings) on 4 vCPUs (AMD EPYC), summing to 9.8 min.", "r²SCAN single point (8 atoms, 1,024 k-points, spin-polarised): 53 s on 16 vCPUs (AMD EPYC).", "r²SCAN relaxation, 2 runs (4 atoms, 300 k-points): 13 s (4 steps) and 28 s (spin-polarised, 5 steps) on 4 vCPUs (AMD EPYC).", "r²SCAN relaxation, 4 runs: from 15 s (4 atoms, 1,690 k-points, 5 steps) to 94 s (8 atoms, 1,024 k-points, spin-polarised, 4 steps) on 16 vCPUs (AMD EPYC), summing to 3.0 min.", "r²SCAN single point with band energies (4 atoms, 2,048 k-points, bands at 186 k-points, spin-polarised): 23 s on 16 vCPUs (AMD EPYC).", "Together these used 1.8 vCPU-hours."]}}